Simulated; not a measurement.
{"formula": "MnRhIr2", "space_group": "P4/mmm", "property": "Bader charges", "method": {"name": "r²SCAN, with Bader's analysis of the density", "program": "our DFT code", "known_error": "In our tests on over 100 crystals, our DFT code's and VASP's mean charges of an element differed by 0.01 e in the median, and by about 0.3 e at most, in perchlorates, where our DFT code's match a calculation with all the electrons."}, "notes": ["A Bader charge is not an oxidation state: in a salt it's usually smaller, and in an alloy it also counts how the atoms share the space.", "Our own script averages the atoms' charges, and gives any maximum of the density on a bond between two like atoms of a non-metal or metalloid to those atoms.", "Electrons between the atoms, as in an electride, count as an atom's unless the density has a maximum there.", "The values leave out spin–orbit coupling.", "The remaining notes are on the crystal's structure and ground state.", "r²SCAN can give a metal moments that are too large, or that the real one lacks, and can choose the wrong order."], "caution": "The crystal's structure or ground state is in some doubt; see the notes after the results.", "values": {"mean_charges_e": {"Mn": 1.0, "Rh": -0.14, "Ir": -0.43}, "mean_basin_volumes_Å3": {"Mn": 9.2, "Rh": 13.9, "Ir": 16.1}}, "structure": {"cell": {"a": 3.812, "c": 3.81}, "sites": [["Mn", "1a", 0, 0, 0], ["Rh", "1c", 0.5, 0.5, 0], ["Ir", "2e", 0, 0.5, 0.5]], "relaxed_in": "r²SCAN", "starting_structure": "a calculated one from the Open Quantum Materials Database"}, "ground_state": {"method": "r²SCAN", "program": "our DFT code", "energy_above_hull_meV_per_atom": 21, "magnetic_order": "antiferromagnetic"}, "notes_on_the_results": {"notes": ["The remaining notes are on the crystal's structure and ground state.", "In its magnetic order, a distortion strains the crystal by up to 0.3%, which is averaged out in the structure that is given."]}, "run_times": {"this_property": ["Our DFT code, r²SCAN single point with Bader charges (8 atoms, 1,960 k-points, spin-polarised): 45 s on 16 vCPUs (AMD EPYC)."]}}